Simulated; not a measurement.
{"formula": "Ta2ZnAl3", "space_group": "P6_3/mmc", "property": "optical response and colour of a metal", "method": {"name": "r²SCAN", "program": "dft", "known_error": "In our tests on 21 metals, its reflectance near 633 nm missed the measured one by 4 percentage points in the median, but by 19 to 28 in copper, TiN and AuAl₂, and in an earlier test by 38 in VN."}, "notes": ["The spectrum is that of independent particles, without local fields or spin–orbit coupling. The free electrons' damping isn't calculated, but taken as 0.1 eV. The transitions between bands are smeared by 0.1 eV, and their lifetimes, which would smooth peaks and dips, are left out.", "A reflectance is a flat surface's at normal incidence, and the colour is that of its mirror reflection in daylight. They and ε are means over polarisations. The film is free-standing and has that mean ε, and the sunlight is AM1.5G. The sphere is far smaller than the wavelength, and a value for a range is a mean over photon energy.", "The lowest plasmon is taken as the first energy at which ε₁ rises through zero with an ε₂ under 2, or under 5 if that zero is sharp. The strongest peak of energy loss can lie far higher. Over 8 eV ε₁ often grazes zero, so the plasmon can be many eV wide, and another zero could have counted. Its energy hasn't been tested against measurement."], "structure": {"cell": {"a": 5.108, "c": 8.069}, "sites": [["Ta", "4f", "1/3", "2/3", 0.0658], ["Zn", "2a", 0, 0, 0], ["Al", "6h", 0.8286, 0.6572, 0.25]], "relaxed_in": "r²SCAN", "starting_structure": "a calculated one from the Alexandria database"}, "values": {"unscreened_plasma_energy_of_free_electrons_eV": 3.87, "least_unscreened_plasma_energy_over_polarisations_eV": 3.59, "polarisation_of_plasmon_and_onset": "along c", "lowest_plasmon_eV": 18.87, "interband_onset_eV": null, "reflectance_percent": {"450 nm": 50, "550 nm": 50, "633 nm": 53, "650 nm": 54}, "permittivity_at_633_nm": {"ε1": 4.5, "ε2": 23}, "interband_ε2": {"0.5 eV": 62, "0.75 eV": 47, "1 eV": 23, "1.25 eV": 20, "1.5 eV": 22, "2 eV": 22, "3 eV": 18, "5 eV": 11}, "colour_CIELAB": {"L*": 77, "a*": 3, "b*": 0, "C*": 3}, "sunlight_absorbed_by_an_opaque_piece_percent": 45, "daylight_through_a_10_nm_film_percent": 22, "width_of_hyperbolic_range_eV": 0.0, "absorption_of_a_small_sphere_in_water_um2_per_um3": {"400 to 700 nm": 11, "700 to 1350 nm": 5.5}, "mean_interband_ε2_from_800_to_2500_nm": 32}, "ground_state": {"method": "r²SCAN", "program": "dft", "energy_above_hull_meV_per_atom": 35, "magnetic_order": "none"}, "notes_on_the_results": {"notes": ["The free electrons' plasma energy is 3.87 eV (3.6 across c and 4.4 along c). The plasmon is given for light polarised along c, where the crystal conducts best. That polarisation's ε₁ first rises through zero at 1.17 eV, but with an ε₂ of 29 that is too damped to count as a plasmon. The lowest zero that is sharp, or has little loss, is the plasmon at 18.87 eV.", "For light polarised along c, the ε₂ of the transitions between bands is already over 1 at 0.3 eV, the lowest energy that is looked at, so no onset is given. A clear window, in which it stays under 1 just above the plasmon, is looked for only where the plasmon lies under 5 eV.", "At 633 nm, by axis, ε is 8.1 + 21i across c and −2.6 + 27i along c. Depending on the polarisation, it reflects 50% across c and 60% along c, a contrast of 10 points.", "The absorption of a small sphere of it in water has no strong, clear peak between 0.5 and 5 eV, but rises to 47 μm² per μm³ by 5 eV. The sphere's plasmon needs ε₁ near −3.5 and a small ε₂.", "From 3.74 eV to 4.21 eV, ε₁ is negative for one polarisation and positive for another, and that is the widest of several such stretches. But to count as hyperbolic it has to be larger in size than ε₂ in both, and no such range is 0.05 eV wide. Within that stretch it comes nearest at 3.81 eV, where ε is −1.4 + 17i across c and 1.4 + 17i along c."]}, "run_times": {"this_property": ["r²SCAN single point with independent-particle optics (12 atoms, 486 k-points, 125 bands, k·p interpolation between the k-points): 75 s on 4 vCPUs (AMD EPYC)."]}}